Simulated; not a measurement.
{"formula": "Rb2PbNpBr8", "space_group": "P2/m", "property": "Bader charges", "method": {"name": "r²SCAN+U (U = 1 eV on Np), with Bader's analysis of the density", "program": "our DFT code", "known_error": "In our tests on over 100 crystals, our DFT code's and VASP's mean charges of an element differed by 0.01 e in the median, and by about 0.3 e at most, in perchlorates, where our DFT code's match a calculation with all the electrons."}, "notes": ["Sites are numbered by element in the order of the structure's list, and are given only where an element's atoms differ by 0.05 e or more.", "A Bader charge is not an oxidation state: in a salt it's usually smaller, and in an alloy it also counts how the atoms share the space.", "Our own script averages the atoms' charges, and gives any maximum of the density on a bond between two like atoms of a non-metal or metalloid to those atoms.", "The values leave out spin–orbit coupling.", "The remaining notes are on the crystal's structure and ground state.", "The ground state's moments on neptunium are the spins alone, without the orbital moments that spin–orbit coupling brings. The real moments on neptunium, and their order, may be quite different, or they may vanish.", "r²SCAN+U can choose the wrong magnetic order, or give one to a crystal that really has none."], "caution": "The crystal's structure or ground state is in some doubt; see the notes after the results.", "structure": {"cell": {"a": 6.722, "b": 9.106, "c": 8.133, "beta": 90.08}, "sites": [["Rb", "2i", 0, 0.2489, 0], ["Pb", "1g", 0.5, 0, 0.5], ["Np", "1h", 0.5, 0.5, 0.5], ["Br", "2m", 0.2657, 0, 0.198], ["Br", "2n", 0.2926, 0.5, 0.2082], ["Br", "4o", 0.2578, 0.2756, 0.6219]], "relaxed_in": "r²SCAN+U (U = 1 eV on Np)", "starting_structure": "a calculated one from the Alexandria database"}, "values": {"mean_charges_e": {"Rb": 0.86, "Pb": 1.24, "Np": 2.19, "Br": -0.64}, "charges_of_unlike_sites_e": {"Br1": -0.73, "Br2": -0.63, "Br3": -0.61}, "mean_basin_volumes_Å3": {"Rb": 29.8, "Pb": 26.8, "Np": 19.8, "Br": 43.9}}, "ground_state": {"method": "r²SCAN+U", "program": "our DFT code", "energy_above_hull_meV_per_atom": 78, "magnetic_order": "ferromagnetic", "kind_of_order_is_decided_in_this_method": false}, "notes_on_the_results": {"notes": ["The basins leave out 8% of the cell, where the density is under 0.001 electrons per bohr³.", "The remaining notes are on the crystal's structure and ground state.", "The magnetic order is undecided, since the lowest states are too close to rank with confidence."]}, "run_times": {"this_property": ["Our DFT code, r²SCAN+U single point with Bader charges (12 atoms, 72 k-points, spin-polarised): 36 s on 16 vCPUs (Intel Xeon)."]}}